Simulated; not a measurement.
{"formula": "CrAmO6", "space_group": "C2", "property": "electric field gradients and quadrupole couplings", "method": {"name": "r²SCAN+rVV10", "program": "dft", "known_error": "In our tests on 74 crystals, none a known magnet or with a U, 83 quadrupole couplings lay typically 10% from the measured ones, but small ones can be far off, and in four salts with nearly degenerate d orbitals Fe's Mössbauer splittings were mostly 1.6 to 3 times too large."}, "notes": ["The gradients are for atoms at rest. Vzz is the tensor's principal value of largest size. A coupling is the size of eQVzz/h, for the isotope's tabulated quadrupole moment Q (Stone, IAEA, INDC(NDS)-0833, 2021). A site's number counts its element's sites in the structure's order.", "Spin–orbit coupling is left out, which can move the gradients at and beside Am. In our tests it moved some heavy elements' by next to nothing, and Bi's in Bi₂Se₃ by over half.", "The gradients are those of the magnetic state, whose order, uneven filling of the orbitals or slight distortion can give a site a gradient or an asymmetry that the structure's symmetry forbids. Where it makes a site's atoms differ, the largest is given. An NQR line leaves out the hyperfine field of that order, which would split it.", "The remaining notes are on the crystal's structure and ground state.", "Nearly all the compounds of Am from which the hull is built are copies of like elements' compounds, so a missing competing phase is likelier than usual.", "A partly filled 5f shell has several states in r²SCAN, and a calculation can end in one that is up to 0.1 eV per atom above the lowest, with another gap and another ranking of the magnetic orders. In our tests against measurement, r²SCAN bound trivalent americium too weakly, by about 0.8 eV for each Am atom, and tetravalent by 0.4. So it can make americium divalent where it really isn't.", "r²SCAN puts the filled 5f levels of americium too high and the empty ones too low, so the real gap may be much wider than r²SCAN's, as it was by 1.5 to 2 eV in our tests of three dioxides.", "r²SCAN+rVV10 can choose the wrong magnetic order, or give one to a crystal that really has none."], "caution": "The crystal's structure or ground state is in some doubt; see the notes after the results.", "structure": {"cell": {"a": 4.357, "b": 11.697, "c": 4.28, "beta": 94.61}, "sites": [["Cr", "2a", 0, 0, 0], ["Am", "2a", 0, 0.7391, 0], ["O", "4c", 0.2007, 0.9093, 0.2247], ["O", "4c", 0.2291, 0.0806, 0.8044], ["O", "4c", 0.261, 0.7407, 0.7164]], "relaxed_in": "r²SCAN+rVV10", "starting_structure": "a guess, made by putting other elements into another crystal's structure, with its cell estimated from like compounds, by learned potentials and a fit to DFT's volumes"}, "values": {"sites": {"Cr": {"Vzz_1e21_V_per_m2": 4.94, "asymmetry": 0.17, "isotope": "53Cr", "quadrupole_coupling_size_MHz": 17.9, "highest_NQR_line_MHz": 9.0}, "Am": {"Vzz_1e21_V_per_m2": null}, "O1": {"Vzz_1e21_V_per_m2": -3.95, "asymmetry": 0.58, "Vzz_axis": "at 90° to its shortest bond (to Cr)", "isotope": "17O", "quadrupole_coupling_size_MHz": 2.44, "highest_NQR_line_MHz": 0.693}, "O2": {"Vzz_1e21_V_per_m2": 3.82, "asymmetry": 0.61, "Vzz_axis": "at 22° to its shortest bond (to Cr)", "isotope": "17O", "quadrupole_coupling_size_MHz": 2.37, "highest_NQR_line_MHz": 0.668}, "O3": {"Vzz_1e21_V_per_m2": 3.26, "asymmetry": 0.34, "Vzz_axis": "towards a neighbouring Am", "isotope": "17O", "quadrupole_coupling_size_MHz": 2.02, "highest_NQR_line_MHz": 0.593}}}, "ground_state": {"method": "r²SCAN+rVV10", "program": "dft", "energy_above_hull_meV_per_atom": 93, "magnetic_order": "ferromagnetic"}, "notes_on_the_results": {"notes": ["In 10²¹ V/m², Vzz comes out as +151 (asymmetry 0.62) at Am. That isn't given as a value, since the f shell may be partly filled, and this calculation can't be relied on for which of its orbitals are filled.", "By Löwdin's projections, O1's p orbital along the axis of Vzz holds 1.60 electrons, and the two across it 1.50 each on average; O2's p orbital along the axis of Vzz holds 1.49 electrons, and the two across it 1.59 each on average; O3's p orbital along the axis of Vzz holds 1.40 electrons, and the two across it 1.48 each on average. These counts move charge from anions to cations, so they compare only between sites with like neighbours, and to about 0.03 electron. In our tests an imbalance of under 0.2 electron followed the gradient poorly.", "The remaining notes are on the crystal's structure and ground state.", "The ground state's moments on americium are the spins alone, without the orbital moments that spin–orbit coupling brings. The real moments on americium, and their order, may be quite different, or they may vanish."]}, "run_times": {"this_property": ["r²SCAN+rVV10 single point with electric field gradients (8 atoms, 480 k-points, spin-polarised): 26 s on 16 vCPUs (AMD EPYC).", "r²SCAN+rVV10 single point (8 atoms, 480 k-points, spin-polarised): 31 s on 16 vCPUs (AMD EPYC).", "Together these used 15 vCPU-minutes."]}}